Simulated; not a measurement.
{"series": "Reduction of Ti(IV) with only water's ligands, at a net charge of q, to Ti(III), with no proton", "what_changes": "the net charge q, by protons", "about": "These values are gathered from the members' own records, and the series may have further members that aren't given here. A pair of members is compared in the methods that have both. The methods disagree on it if two put it in opposite orders, each by more than any stated margin, and it's otherwise too close to tell if one is within that margin. Signs are counted likewise. A percentage is null where the mean size is within the margin. Agreement between methods doesn't show that they're right.", "quantities": [{"quantity": "standard potential against the hydrogen electrode, in V, with 12 outer waters", "methods_and_checks": ["Single points in def2-TZVPD and SMD water, with any CCSD(T) in a local approximation (DLPNO) and near its basis limit, on B3LYP-D4's structures and vibrations of the lowest forms that a learned potential proposed, at 25 °C. Any CCSD(T) has ωB97M-V's outer waters. All methods share their arrangements, which scatter by about 6 kJ/mol a solute, so small differences between members may be chance. Against 76 potentials that were measured, or follow from measured constants, ωB97M-V's values with 12 outer waters were 0.20 V off on average (34% of their mean size), with a mean error of +0.12. The other methods' average misses were: PBE0-D3(BJ) 0.19, r²SCAN-D4 0.31, CCSD(T) 0.08 (on 12). Between like-charged cases that differ only in the ion or the ligand, the 104 changes were off by 35% of their measured mean size, and 96% of the 83 of 0.2 V or more had the right sign. Within one oxidation state, the 46 changes were off by 14% of their measured mean size, and 100% of the 35 of 0.2 V or more had the right sign. The check of ωB97M-V, whose marks were 0.3 V, 50% and 85%, was passed."], "members": [{"member": "q = +4", "note": "[Ti(H₂O)₇]⁴⁺ + e⁻ ⇌ [Ti(H₂O)₆]³⁺ + H₂O.", "ωB97M-V": 1.34, "PBE0-D3(BJ)": 1.33, "r²SCAN-D4": 0.58}, {"member": "q = +3", "note": "[Ti(OH)(H₂O)₅]³⁺ + e⁻ ⇌ [Ti(OH)(H₂O)₅]²⁺.", "ωB97M-V": 0.47, "PBE0-D3(BJ)": 0.34, "r²SCAN-D4": -0.2}, {"member": "q = +2", "note": "[TiO(H₂O)₅]²⁺ + e⁻ ⇌ [Ti(OH)₂(H₂O)₄]⁺.", "ωB97M-V": 0.09, "PBE0-D3(BJ)": -0.02, "r²SCAN-D4": -0.42}, {"member": "q = +1", "note": "[Ti(OH)₃(H₂O)₃]⁺ + e⁻ ⇌ [Ti(OH)₃(H₂O)₃].", "ωB97M-V": -0.45, "PBE0-D3(BJ)": -0.5, "r²SCAN-D4": -0.98}, {"member": "q = 0", "note": "[Ti(OH)₄(H₂O)₂] + e⁻ ⇌ [Ti(OH)₄(H₂O)₂]⁻.", "ωB97M-V": -0.64, "PBE0-D3(BJ)": -0.75, "r²SCAN-D4": -1.21}], "agreement": {"margin": 0.05, "all methods": {"on_each_member's_sign": {"agree": 3, "disagree": 2}, "on_each_pair's_order": {"agree": 10, "disagree": 0}}, "PBE0-D3(BJ) against ωB97M-V": {"on_each_member's_sign": {"agree": 4, "disagree": 0, "too_close_to_tell": 1}, "on_each_pair's_order": {"agree": 10, "disagree": 0}, "mean_difference": -0.082, "mean_absolute_difference_as_percent_of_the_mean_size": 13.7, "mean_absolute_difference_in_changes_between_members_as_percent_of_their_mean_size": 6.1}, "r²SCAN-D4 against ωB97M-V": {"on_each_member's_sign": {"agree": 3, "disagree": 2}, "on_each_pair's_order": {"agree": 10, "disagree": 0}, "mean_difference": -0.608, "mean_absolute_difference_as_percent_of_the_mean_size": 101.7, "mean_absolute_difference_in_changes_between_members_as_percent_of_their_mean_size": 13.1}}}, {"quantity": "standard potential against the hydrogen electrode, in V, with no outer waters", "methods_and_checks": ["Single points in def2-TZVPD and SMD water, with any CCSD(T) in a local approximation (DLPNO) and near its basis limit, on B3LYP-D4's structures and vibrations of the lowest forms that a learned potential proposed, at 25 °C. Each species' form was chosen by ωB97M-V, allowing for outer waters, and so needn't be its lowest without them, or in another method. Against 76 potentials that were measured, or follow from measured constants, ωB97M-V's values with no outer waters were 0.47 V off on average (83% of their mean size), with a mean error of +0.43. The other methods' average misses were: PBE0-D3(BJ) 0.36, r²SCAN-D4 0.27, LC-ωPBE-D3(BJ) 0.44, CCSD(T) 0.29 (on 12). Between like-charged cases that differ only in the ion or the ligand, the 104 changes were off by 29% of their measured mean size, and 99% of the 83 of 0.2 V or more had the right sign. Within one oxidation state, the 46 changes were off by 18% of their measured mean size, and 100% of the 35 of 0.2 V or more had the right sign. The check of ωB97M-V, whose marks were 0.3 V, 50% and 85%, was missed."], "members": [{"member": "q = +4", "note": "[Ti(H₂O)₇]⁴⁺ + e⁻ ⇌ [Ti(H₂O)₆]³⁺ + H₂O.", "ωB97M-V": 2.55, "PBE0-D3(BJ)": 2.29, "r²SCAN-D4": 1.68, "LC-ωPBE-D3(BJ)": 2.57}, {"member": "q = +3", "note": "[Ti(OH)(H₂O)₅]³⁺ + e⁻ ⇌ [Ti(OH)(H₂O)₅]²⁺.", "ωB97M-V": 1.45, "PBE0-D3(BJ)": 1.18, "r²SCAN-D4": 0.72, "LC-ωPBE-D3(BJ)": 1.37}, {"member": "q = +2", "note": "[TiO(H₂O)₅]²⁺ + e⁻ ⇌ [Ti(OH)₂(H₂O)₄]⁺.", "ωB97M-V": 0.24, "PBE0-D3(BJ)": 0.0, "r²SCAN-D4": -0.34, "LC-ωPBE-D3(BJ)": 0.1}, {"member": "q = +1", "note": "[Ti(OH)₃(H₂O)₃]⁺ + e⁻ ⇌ [Ti(OH)₃(H₂O)₃].", "ωB97M-V": -0.48, "PBE0-D3(BJ)": -0.8, "r²SCAN-D4": -1.22, "LC-ωPBE-D3(BJ)": -0.57}, {"member": "q = 0", "note": "[Ti(OH)₄(H₂O)₂] + e⁻ ⇌ [Ti(OH)₄(H₂O)]⁻ + H₂O.", "ωB97M-V": -0.86, "PBE0-D3(BJ)": -1.14, "r²SCAN-D4": -1.62, "LC-ωPBE-D3(BJ)": -0.9}], "agreement": {"margin": 0.05, "all methods": {"on_each_member's_sign": {"agree": 4, "disagree": 1}, "on_each_pair's_order": {"agree": 10, "disagree": 0}}, "PBE0-D3(BJ) against ωB97M-V": {"on_each_member's_sign": {"agree": 4, "disagree": 0, "too_close_to_tell": 1}, "on_each_pair's_order": {"agree": 10, "disagree": 0}, "mean_difference": -0.274, "mean_absolute_difference_as_percent_of_the_mean_size": 24.6, "mean_absolute_difference_in_changes_between_members_as_percent_of_their_mean_size": 2.1}, "r²SCAN-D4 against ωB97M-V": {"on_each_member's_sign": {"agree": 4, "disagree": 1}, "on_each_pair's_order": {"agree": 10, "disagree": 0}, "mean_difference": -0.736, "mean_absolute_difference_as_percent_of_the_mean_size": 65.9, "mean_absolute_difference_in_changes_between_members_as_percent_of_their_mean_size": 7.0}, "LC-ωPBE-D3(BJ) against ωB97M-V": {"on_each_member's_sign": {"agree": 5, "disagree": 0}, "on_each_pair's_order": {"agree": 10, "disagree": 0}, "mean_difference": -0.066, "mean_absolute_difference_as_percent_of_the_mean_size": 6.6, "mean_absolute_difference_in_changes_between_members_as_percent_of_their_mean_size": 4.2}}}]}